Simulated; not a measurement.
{"formula": "Ba2CaPuO6", "space_group": "C2/m", "property": "orbital make-up of the electronic states", "method": {"name": "r²SCAN+U (U = 1 eV on Pu), with Löwdin's projections of the states", "program": "dft", "known_error": "We haven't tested it with a U on an f shell, and without a U another choice of orbitals often changes a share by 10 to 60% of itself, and typically moves a centre by 0.1 eV, or by 0.3 for an early metal's d and 0.7 for a metal's p."}, "notes": ["The DFT code projects the states on free atoms' orbitals, made orthogonal by Löwdin's method, and our own script averages over energy, so counts and shares are approximate.", "A shell's centre is the mean energy of the middle 80% of its filled states, over all its element's atoms, and its marks are the means around their 10% and 90% points. Its count includes its share of the bonds, so a formally empty shell has one too.", "What a shell has below the lowest energy that is counted, as in the 2s bands of N, O and F, is left out, so its count can be short.", "Energies are from the valence-band top, and states are counted down to −12 eV, or −17 for Ba 5p. A shell may have gaps between its marks, so its centre is a mean and needn't be a level. Weight in a distant band can pull a mark far out, and the centre too.", "The U lowers the filled states of the shell that it acts on and raises the empty ones, so these figures depend on its size.", "In reality the 5f states of Pu are much changed by spin–orbit coupling and by correlation, which are left out, so their figures are only a rough guide.", "The shares of the highest filled and the lowest empty state are means over any states that are degenerate with them. Those within 0.3 eV can differ, since a flatter band nearby can outweigh that state.", "The rest of the states lies in shells that aren't named, such as most elements' outer s, or in no orbital, as between the atoms. Most metals' empty p shells aren't projected on, so their neighbours' counts and shares take in part of that weight.", "The empty d shells of Ba and Ca are projected on for the shares, and not for the counts.", "The d shells of Ba, Ca and Pu are wide enough to take in part of the neighbours' states, so their weight in the filled states can be too high.", "These states are calculated without spin–orbit coupling, which would split Ba 5p.", "The remaining notes are on the crystal's structure and ground state.", "With spin–orbit coupling a gap in r²SCAN+U is usually too narrow, so it needn't be nearer the real one than the gap without.", "r²SCAN+U can choose the wrong magnetic order, or give one to a crystal that really has none."], "caution": "The crystal's structure or ground state is in some doubt; see the notes after the results.", "structure": {"cell": {"a": 10.586, "b": 6.067, "c": 6.169, "beta": 125.64}, "sites": [["Ba", "4i", 0.2509, 0, 0.7564], ["Ca", "2a", 0, 0, 0], ["Pu", "2d", 0, 0.5, 0.5], ["O", "4i", 0.2652, 0, 0.3343], ["O", "8j", 0.0391, 0.2629, 0.7736]], "relaxed_in": "r²SCAN+U (U = 1 eV on Pu)", "starting_structure": "a calculated one from the Alexandria database"}, "values": {"filled_shells": {"Ba 5p": {"electrons_per_atom": 5.9, "centre_eV": -11.5, "lower_mark_eV": -11.7, "upper_mark_eV": -10.8}, "Pu 6d": {"electrons_per_atom": 1.7, "centre_eV": -3.54, "lower_mark_eV": -6.8, "upper_mark_eV": -3.1}, "Pu 5f": {"electrons_per_atom": 4.7, "centre_eV": -2.17, "lower_mark_eV": -3.1, "upper_mark_eV": -0.5}, "O 2p": {"electrons_per_atom": 4.9, "centre_eV": -2.46, "lower_mark_eV": -3.7, "upper_mark_eV": -1.2}}, "shares_within_0.3_eV_of_the_valence_band_top_percent": {"Pu 5f": 57, "O 2p": 36, "Ba 5d": 4, "Ca 3d": 1, "the rest": 2}, "shares_within_0.3_eV_of_the_conduction_band_bottom_percent": {"Pu 5f": 80, "O 2p": 15, "Ba 5d": 2, "Ca 3d": 1, "the rest": 2}, "shares_of_the_highest_filled_state_percent": {"Pu 5f": 52, "O 2p": 45, "Ba 5d": 1, "the rest": 3}, "shares_of_the_lowest_empty_state_percent": {"Pu 5f": 80, "O 2p": 13, "Ba 5d": 3, "Ca 3d": 1, "the rest": 2}}, "ground_state": {"method": "r²SCAN+U", "program": "dft", "energy_above_hull_meV_per_atom": 0, "magnetic_order": "antiferromagnetic"}, "notes_on_the_results": {"notes": ["The highest energy at which Ba 5p holds most of the states is −11.30 eV, and the next band begins 7.05 eV above that.", "The remaining notes are on the crystal's structure and ground state.", "The crystal's relaxation began in space group I4/m with 10 atoms in the primitive cell, and didn't keep that symmetry.", "The ground state's moments on plutonium are the spins alone, without the orbital moments that spin–orbit coupling brings. The real moments on plutonium, and their order, may be quite different, or they may vanish.", "The electrons with a U may settle in several states, and this is the lowest that a search found in this cell. An order of f orbitals can distort a crystal far more here than it really does."]}, "run_times": {"this_property": ["r²SCAN+U single point with density of states, 2 runs (20 atoms, 75 k-points, 726-point k-mesh for the density of states, spin-polarised): 2.2 to 3.9 min each on 16 vCPUs (AMD EPYC).", "Of these, the runs added for the analysis of the shells (methods run: r²SCAN+U) used 36 vCPU-minutes.", "Of these, the runs added for the analysis of the band edges (methods run: r²SCAN+U) used 63 vCPU-minutes.", "A calculation may also rest on runs that weren't added for it."]}}